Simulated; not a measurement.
{"formula": "BaCaYSbO6", "space_group": "F-43m", "property": "elastic stiffness", "method": {"name": "r²SCAN, from the stresses under small strains with the atoms relaxed, at 0 K", "program": "dft", "known_error": "In our tests of r²SCAN on semiconductors and insulators without moments, the bulk modulus was typically 6% from the measured one (167 crystals), and the shear modulus 4%, mostly too high (57)."}, "notes": ["The values leave out spin–orbit coupling.", "The remaining notes are on the crystal's structure and ground state.", "The gap in r²SCAN is typically 20 to 30% too narrow, by our tests."], "caution": "Some of these results are doubtful; see the notes after them.", "structure": {"cell": {"a": 8.337}, "sites": [["Ba", "4a", 0, 0, 0], ["Ca", "4b", 0.5, 0.5, 0.5], ["Y", "4c", 0.25, 0.25, 0.25], ["Sb", "4d", 0.75, 0.75, 0.75], ["O", "24g", 0.5134, 0.25, 0.25]], "relaxed_in": "r²SCAN", "starting_structure": "a calculated one from the Materials Project"}, "values": {"bulk_modulus_GPa": null, "shear_modulus_GPa": null, "young_modulus_GPa": null, "poisson_ratio": null, "elastically_stable": null, "elastic_constants_GPa": null, "density_g_per_cm3": 5.55}, "ground_state": {"method": "r²SCAN", "program": "dft", "energy_above_hull_meV_per_atom": 105, "magnetic_order": "none"}, "notes_on_the_results": {"notes": ["A strain of about 1% moves atoms by up to 0.53 Å, and that cell ends about 21 meV per atom below the relaxed crystal. So the crystal is unstable, or only a small barrier keeps it from a lower structure, and there are no reliable elastic constants. Atoms of the site Ca move furthest, one of them roughly along b, under the strain ε₂ = +1%, ε₅ = +1.5%.", "A linear fit to the stresses all the same gives, in GPa, C₁₁ = 276, C₁₂ = 67.6, C₄₄ = −75.6 (atoms relaxed under strains of about 1%). By those the crystal would be mechanically unstable, but such a fit can't show that it is. These numbers may be far off, and don't count as results.", "That fit includes the lower structure's stress, so its numbers aren't this crystal's."]}, "run_times": {"this_property": ["r²SCAN relaxation in a fixed cell for the elastic constants, 2 runs (10 atoms, 5×5×5 k-mesh, 8 steps): 67 to 72 s each on 4 vCPUs (Intel Xeon)."]}}